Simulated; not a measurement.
{"formula": "TiPdZnAl", "space_group": "F-43m", "property": "optical response and colour of a metal", "method": {"name": "r²SCAN", "program": "dft", "known_error": "In our tests on 21 metals, its reflectance near 633 nm missed the measured one by 4 percentage points in the median, but by 19 to 28 in copper, TiN and AuAl₂, and in an earlier test by 38 in VN."}, "notes": ["The spectrum is that of independent particles, without local fields or spin–orbit coupling. The free electrons' damping isn't calculated, but taken as 0.1 eV. The transitions between bands are smeared by 0.1 eV, and their lifetimes, which would smooth peaks and dips, are left out.", "A reflectance is a flat surface's at normal incidence, and the colour is that of its mirror reflection in daylight. They and ε are means over polarisations. The film is free-standing and has that mean ε, and the sunlight is AM1.5G. The sphere is far smaller than the wavelength, and a value for a range is a mean over photon energy. The dip is the lowest clear local minimum from 390 to 750 nm, and its place is only rough.", "The lowest plasmon is taken as the first energy at which ε₁ rises through zero with an ε₂ under 2, or under 5 if that zero is sharp. The strongest peak of energy loss can lie far higher. Over 8 eV ε₁ often grazes zero, so the plasmon can be many eV wide, and another zero could have counted. Its energy hasn't been tested against measurement."], "values": {"unscreened_plasma_energy_of_free_electrons_eV": 4.36, "lowest_plasmon_eV": 14.77, "interband_onset_eV": null, "reflectance_percent": {"450 nm": 39, "550 nm": 40, "633 nm": 48, "650 nm": 50}, "permittivity_at_633_nm": {"ε1": 0.61, "ε2": 15}, "dip_in_reflectance": {"wavelength_nm": 520, "reflectance_percent": 38}, "interband_ε2": {"0.5 eV": 6.1, "0.75 eV": 9.9, "1 eV": 25, "1.25 eV": 29, "1.5 eV": 23, "2 eV": 14, "3 eV": 13, "5 eV": 12}, "colour_CIELAB": {"L*": 70, "a*": 6, "b*": 2, "C*": 6}, "sunlight_absorbed_by_an_opaque_piece_percent": 50, "daylight_through_a_10_nm_film_percent": 35, "absorption_of_a_small_sphere_in_water_um2_per_um3": {"400 to 700 nm": 14, "700 to 1350 nm": 5.5}, "mean_interband_ε2_from_800_to_2500_nm": 20}, "structure": {"cell": {"a": 6.191}, "sites": [["Ti", "4a", 0, 0, 0], ["Pd", "4c", 0.25, 0.25, 0.25], ["Zn", "4d", 0.75, 0.75, 0.75], ["Al", "4b", 0.5, 0.5, 0.5]], "relaxed_in": "r²SCAN", "starting_structure": "a calculated one from the Alexandria database"}, "ground_state": {"method": "r²SCAN", "program": "dft", "energy_above_hull_meV_per_atom": 71, "magnetic_order": "none"}, "notes_on_the_results": {"notes": ["The mean ε₁ first rises through zero at 0.74 eV, but with an ε₂ of 14 that is too damped to count as a plasmon. The lowest zero that is sharp, or has little loss, is the plasmon at 14.77 eV.", "Up to 8 eV, the mean ε₂ of the transitions between bands has local peaks of 30 at 1.3 eV, 20 at 3.6 eV, 18 at 4.7 eV and 13 at 5.6 eV. It is already over 1 at 0.3 eV, the lowest energy that is looked at, so no onset is given. A clear window, in which it stays under 1 just above the plasmon, is looked for only where the plasmon lies under 5 eV.", "Between 0.5 and 5 eV, a small sphere of it in water absorbs with its most prominent peak at 3.20 eV, where its cross-section for each volume is 17 μm² per μm³ and ε is 6.2 + 12i. By 5 eV that cross-section has risen further, to 40. The sphere's plasmon needs ε₁ near −3.5 and a small ε₂."]}, "run_times": {"this_property": ["r²SCAN single point with independent-particle optics (4 atoms, 1,024 k-points, 52 bands, k·p interpolation between the k-points): 23 s on 4 vCPUs (AMD EPYC)."]}}